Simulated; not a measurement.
{"formula": "Ag12Zn3In", "space_group": "P4/mmm", "property": "relaxed structure and formation energy", "method": {"name": "r²SCAN", "program": "dft", "known_error": "On alloys and other crystals with few anions or none in our tests, it missed measured formation enthalpies by 0.05 eV per atom and volumes by 1.5% on average. Its competing phases and elements may have used any of our builds. Put on one zero, their energies agreed within 0.13 meV per atom in nine of ten, but about one magnetic run in fifty ended in another state."}, "notes": ["A learned potential took the relaxation's first steps, and DFT finished it. No distortion of lower symmetry was looked for, except any that an order of spins or orbitals brings, so the crystal may be unstable against one.", "The hull is built from a list of measured and predicted phases of these elements, in the same method. Most of those were relaxed by a learned potential and then loosely by DFT, which in a few left the potential's cell as it was.", "In our tests the cohesive energies of 22 transition metals missed by 0.4 eV per atom on average, and a compound carries its elements' errors in proportion.", "The states at the Fermi level are averaged over about 0.1 eV.", "A label such as Ag1 counts that element's sites, in the structure's order.", "The formation energy is relative to fcc Ag, hcp Zn and tetragonal In.", "Our list of phases has no other structure of this formula, so none was compared."], "values": {"formation_energy_eV_per_atom": -0.018, "energy_above_hull_meV_per_atom": 19, "cohesive_energy_eV_per_atom": 2.6, "band_gap_eV": 0.0, "states_at_fermi_level_per_eV_per_atom": 0.27, "unenhanced_sommerfeld_coefficient_mJ_per_K2_per_mol_of_atoms": 0.63, "density_g_per_cm3": 9.83, "volume_Å3_per_atom": 16.95, "magnetic_order": "none", "dimensions_of_bonding": 3, "is_polar": false, "nearest_neighbours_Å": {"Ag–Ag": 2.84, "Ag–Zn": 2.84, "Ag–In": 2.9}, "neighbours": {"Ag1 and Ag3": "8 Ag at 2.84 to 2.85 Å and 4 Zn at 2.90 Å [cuboctahedron]", "Ag2": "4 In at 2.90 Å and 8 Ag at 2.97 Å [cuboctahedron]", "Ag4": "8 Ag (4 at 2.84 and 4 at 2.90 Å) and 4 Zn (2 at 2.84 and 2 at 2.85 Å) [cuboctahedron]", "Ag5": "2 Zn at 2.84 Å, 8 Ag (2 at 2.85, 4 at 2.90 and 2 at 2.97 Å) and 2 In at 2.97 Å [cuboctahedron]", "Zn1 and Zn2": "12 Ag at 2.84 to 2.90 Å [cuboctahedron]", "In": "12 Ag (4 at 2.90 and 8 at 2.97 Å) [cuboctahedron]"}, "shortest_distances_of_other_pairs_Å": {"Zn–Zn": 3.95}, "lowest_mixture_of_other_formulas": [{"formula": "Ag2Zn", "space_group": "P-62m", "share_of_atoms": 0.562, "formation_energy_eV_per_atom": -0.038, "structure_is_from": "Alexandria"}, {"formula": "Ag7In", "space_group": "Fm-3m", "share_of_atoms": 0.25, "formation_energy_eV_per_atom": -0.032, "structure_is_from": "Alexandria"}, {"formula": "Ag5In", "space_group": "C2/m", "share_of_atoms": 0.188, "formation_energy_eV_per_atom": -0.04, "structure_is_from": "Alexandria"}], "energy_above_that_mixture_meV_per_atom": 19}, "structure": {"cell": {"a": 4.096, "c": 16.161}, "sites": [["Ag", "1a", 0, 0, 0], ["Ag", "1b", 0, 0, 0.5], ["Ag", "2g", 0, 0, 0.244], ["Ag", "4i", 0, 0.5, 0.1219], ["Ag", "4i", 0, 0.5, 0.3665], ["Zn", "1c", 0.5, 0.5, 0], ["Zn", "2h", 0.5, 0.5, 0.2444], ["In", "1d", 0.5, 0.5, 0.5]], "relaxed_in": "r²SCAN", "before_relaxation": {"source": "a calculated one from the Alexandria database", "space_group": "P4/mmm", "cell": {"a": 4.085, "c": 16.838}, "sites": [["Ag", "1a", 0, 0, 0], ["Ag", "1b", 0, 0, 0.5], ["Ag", "2g", 0, 0, 0.2446], ["Ag", "4i", 0, 0.5, 0.1225], ["Ag", "4i", 0, 0.5, 0.3674], ["Zn", "1c", 0.5, 0.5, 0], ["Zn", "2h", 0.5, 0.5, 0.2467], ["In", "1d", 0.5, 0.5, 0.5]]}}, "notes_on_the_results": {"notes": ["The relaxed crystal is itself among the listed phases, one from Alexandria.", "No lower state came from starting with parallel spins."]}, "run_times": {"relaxation_and_ground_state": ["The learned potential PET-MAD, first guess at the structure, which DFT may not use (16 atoms): 12 s on 4 vCPUs (Intel Xeon).", "r²SCAN single point, 4 runs (16 atoms): from 21 s (144 k-points, light settings) to 46 s (144 k-points, spin-polarised, light settings) on 4 vCPUs (Intel Xeon), summing to 2.1 min.", "r²SCAN single point (16 atoms, 768 k-points): 15 s on 16 vCPUs (AMD EPYC).", "r²SCAN relaxation (16 atoms, 243 k-points, 6 steps): 15 s on 16 vCPUs (AMD EPYC).", "r²SCAN single point with band energies (16 atoms, 196 k-points, bands at 103 k-points): 11 s on 16 vCPUs (AMD EPYC).", "Together these used 20 vCPU-minutes."]}}